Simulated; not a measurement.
{"formula": "Sc5Co2Ni", "space_group": "I4/mcm", "property": "a calculation that gave no result", "of": {"calculation": "magnetocrystalline anisotropy", "settings": {"functional": "r2SCAN", "self-consistent": false}}, "method": {"name": "magnetocrystalline anisotropy, for the crystal as relaxed in r²SCAN", "program": "dft"}, "notes": ["The remaining notes are on the crystal's structure and ground state.", "r²SCAN puts the magnetic metals Cr, Fe and Co too low in energy beside many of their compounds, so one that has been made can seem unstable, most of all where that element is among its competing phases.", "r²SCAN can give a metal moments that are too large, or that the real one lacks, and can choose the wrong order."], "structure": {"cell": {"a": 6.575, "c": 13.462}, "sites": [["Sc", "4c", 0, 0, 0], ["Sc", "16l", 0.1779, 0.6779, 0.1449], ["Co", "8h", 0.3837, 0.8837, 0], ["Ni", "4a", 0, 0, 0.25]], "relaxed_in": "r²SCAN", "starting_structure": "a calculated one from the Alexandria database"}, "ground_state": {"method": "r²SCAN", "program": "dft", "energy_above_hull_meV_per_atom": 75, "magnetic_order": "ferrimagnetic"}, "notes_on_the_results": {"notes": ["The anisotropy is not settled, since the spins' response to spin–orbit coupling could not be solved."]}, "run_times": {"this_calculation": ["r²SCAN single point with force-theorem magnetic anisotropy, stopped by an error (16 atoms, 147 k-points, spin-polarised): 79 s on 16 vCPUs (AMD EPYC)."]}}